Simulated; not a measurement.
{"series": "Rh(CH2CHCHCH2)(Cp)* + O* → Rh(Cp)* + CH2CHCHCH2O* (Cp is cyclopentadienyl, C5H5), on the clean faces of conductors", "what_changes": "the face", "about": "These values are gathered from the members' own records, and the series may have further members that aren't given here. A pair of members is compared in the methods that have both. The methods disagree on it if two put it in opposite orders, each by more than any stated margin, and it's otherwise too close to tell if one is within that margin. Signs are counted likewise. A percentage is null where the mean size is within the margin. Agreement between methods doesn't show that they're right.", "quantities": [{"quantity": "the reaction's energy, in eV", "methods_and_checks": ["Plane-wave PAW DFT. rev-vdW-DF2 made the structures and vibrations, from starts that learned potentials proposed, and r²SCAN+rVV10, optB88-vdW and RPBE are single points on those structures. optB88-vdW is close kin to rev-vdW-DF2, so their agreement shows little, and RPBE has no dispersion, so it binds large fragments too weakly. A star marks what is adsorbed. Each fragment is alone in its cell on a clean face, where a film that grows is crowded and rough. Energies are electronic, with no zero-point energy unless they say so. Against 9 binding energies of H, O and small molecules on Ru, Rh and Ir, derived from measurements, the mean absolute error was 0.33 eV (29% of the mean size) in rev-vdW-DF2, 0.49 (43%) in r²SCAN+rVV10, 0.33 (29%) in optB88-vdW and 0.29 (25%) in RPBE. In rev-vdW-DF2, all of them were too strong. RPBE's error is mostly that of NH₃ and two alkanes, which it binds too weakly or not at all. In rev-vdW-DF2, 7 differences between them of over 0.2 eV (0.61 on average) were 25% off, and 100% had the right sign. So rev-vdW-DF2 missed our pass mark (0.2 eV and 25%, with differences under 50% off and 85% right in sign). Trends between faces are barely tested. No measured case had a halogen, a precursor or a large ligand, or was on Mo or a compound. In all 26 whole reactions that were checked against tabulated enthalpies (of metal halides, carbonyls and RuO₄), all four methods put the way from the gaseous precursor to the film too far uphill, by a mean 1.6 to 1.9 eV a molecule (47% to 57% of the mean size). Their spread doesn't show this error, and how it's shared among the steps is unknown."], "members": [{"member": "Rh(111)", "note": "Rh(CH2CHCHCH2)(Cp)* has a ring that lies on the slab, and holds its Rh by only one carbon, so it's well on the way to splitting.", "rev-vdW-DF2": 0.06, "r²SCAN+rVV10": 0.07, "optB88-vdW": 0.0, "RPBE": -0.29}, {"member": "Rh(211)", "note": "Rh(Cp)* has a ring that lies on the slab, and holds its Rh by only one carbon, so it's well on the way to splitting.", "rev-vdW-DF2": -0.62, "r²SCAN+rVV10": -0.68, "optB88-vdW": -0.61, "RPBE": -0.87}], "agreement": {"margin": 0.05, "all methods but RPBE": {"on_each_member's_sign": {"agree": 1, "disagree": 0, "too_close_to_tell": 1}, "on_each_pair's_order": {"agree": 1, "disagree": 0}}, "all methods": {"on_each_member's_sign": {"agree": 1, "disagree": 1}, "on_each_pair's_order": {"agree": 1, "disagree": 0}}, "r²SCAN+rVV10 against rev-vdW-DF2": {"on_each_member's_sign": {"agree": 2, "disagree": 0}, "on_each_pair's_order": {"agree": 1, "disagree": 0}, "mean_difference": -0.025, "mean_absolute_difference_as_percent_of_the_mean_size": 10.3, "mean_absolute_difference_in_changes_between_members_as_percent_of_their_mean_size": 10.3}, "optB88-vdW against rev-vdW-DF2": {"on_each_member's_sign": {"agree": 1, "disagree": 0, "too_close_to_tell": 1}, "on_each_pair's_order": {"agree": 1, "disagree": 0}, "mean_difference": -0.025, "mean_absolute_difference_as_percent_of_the_mean_size": 10.3, "mean_absolute_difference_in_changes_between_members_as_percent_of_their_mean_size": 10.3}, "RPBE against rev-vdW-DF2": {"on_each_member's_sign": {"agree": 1, "disagree": 1}, "on_each_pair's_order": {"agree": 1, "disagree": 0}, "mean_difference": -0.3, "mean_absolute_difference_as_percent_of_the_mean_size": 88.2, "mean_absolute_difference_in_changes_between_members_as_percent_of_their_mean_size": 14.7}}}, {"quantity": "the barrier, as the rise from the reactants to the highest of them, the top and the products, in eV", "methods_and_checks": ["Plane-wave PAW DFT. rev-vdW-DF2 made the structures and vibrations, from starts that learned potentials proposed, and r²SCAN+rVV10, optB88-vdW and RPBE are single points on those structures. optB88-vdW is close kin to rev-vdW-DF2, so their agreement shows little, and RPBE has no dispersion, so it binds large fragments too weakly. A star marks what is adsorbed. Each fragment is alone in its cell on a clean face, where a film that grows is crowded and rough. Energies are electronic, with no zero-point energy unless they say so. Against 15 barriers of small molecules on Ru, Rh, Ir and NiAl, derived from measurements (three are those of functionals that match molecular beams, one of them RPBE), the mean absolute error was 0.41 eV (46% of the mean size) in rev-vdW-DF2, 0.50 (55%) in r²SCAN+rVV10, 0.35 (39%) in optB88-vdW and 0.16 (18%) in RPBE. On average rev-vdW-DF2 put the 7 from the gas 0.56 eV (77%) too low, the 5 splittings on the surface 0.29 eV (31%) too low and the 3 recombinations 0.28 eV (22%) too high. In rev-vdW-DF2, 29 differences between them of over 0.2 eV (0.87 on average) were 58% off, and 86% had the right sign. So rev-vdW-DF2 missed our pass mark (0.2 eV and 25%, with differences under 50% off and 85% right in sign). RPBE met it. Trends between faces are barely tested. No measured case had a halogen, a precursor or a large ligand, or was on Mo or a silicide. In all 26 whole reactions that were checked against tabulated enthalpies (of metal halides, carbonyls and RuO₄), all four methods put the way from the gaseous precursor to the film too far uphill, by a mean 1.6 to 1.9 eV a molecule (47% to 57% of the mean size). Their spread doesn't show this error, and how it's shared among the steps is unknown."], "members": [{"member": "Rh(111)", "note": "Rh(CH2CHCHCH2)(Cp)* has a ring that lies on the slab, and holds its Rh by only one carbon, so it's well on the way to splitting.", "r²SCAN+rVV10": 2.27, "optB88-vdW": 2.19, "RPBE": 2.58}, {"member": "Rh(211)", "note": "On the lowest proposed path DFT couldn't converge this step's saddle, so the barrier is only an estimate, which may be too high or too low. Rh(Cp)* has a ring that lies on the slab, and holds its Rh by only one carbon, so it's well on the way to splitting. ", "r²SCAN+rVV10": 1.83, "optB88-vdW": 1.64, "RPBE": 1.46}]}]}